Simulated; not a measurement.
{"formula": "Na3SiTe3", "space_group": "P2_1/c", "property": "effective masses", "method": {"name": "r²SCAN+rVV10 without spin–orbit coupling or phonons, as the bare bands' conductivity masses, averaged over each edge's carriers at 300 K", "program": "The DFT code and BoltzTraP2 26.3.1", "known_error": "In our tests against HSE06 with spin–orbit coupling, r²SCAN's mean masses were 8% off for the electrons of 12 semiconductors and 13% off for the holes of nine, which were mostly too light."}, "notes": ["A carrier's mass is the harmonic mean over directions.", "The distance to the next band is the least at one k-point, among the states within 0.1 eV of the edge.", "Spin–orbit coupling on its heavy atoms can change the masses markedly.", "Coordinates of k are in the reciprocal axes of the conventional cell.", "The remaining notes are on the crystal's structure and ground state.", "The gap in r²SCAN+rVV10 is typically 20 to 30% too narrow, by our tests."], "caution": "The crystal's structure or ground state is in some doubt; see the notes after the results.", "structure": {"cell": {"a": 8.765, "b": 12.671, "c": 8.837, "beta": 119.93}, "sites": [["Na", "4e", 0.0053, 0.1543, 0.4845], ["Na", "4e", 0.2284, 0.0601, 0.2049], ["Na", "4e", 0.4685, 0.7265, 0.7543], ["Si", "4e", 0.3527, 0.0088, 0.8863], ["Te", "4e", 0.165, 0.6242, 0.4287], ["Te", "4e", 0.2496, 0.1935, 0.8867], ["Te", "4e", 0.3472, 0.5265, 0.1042]], "relaxed_in": "r²SCAN+rVV10", "starting_structure": "a measured one from the Crystallography Open Database"}, "values": {"electron_mass_mₑ": 0.7, "electron_masses_by_direction_mₑ": {"along b": 0.48, "normal to the ab plane": 0.75, "along a": 1.1}, "electron_density_of_states_mass_mₑ": 1.1, "effective_density_of_conduction_states_at_300_K_per_cm3": 3e+19, "conduction_bottom_at": "near k = (0.21, 0, −0.3)", "distance_to_the_next_conduction_band_eV": 0.01, "hole_mass_mₑ": 2.2, "hole_masses_by_direction_mₑ": {"along b": 1.4, "at 5° from the normal to the bc plane": 2.2, "at 5° from c": 5.8}, "hole_density_of_states_mass_mₑ": 4.5, "effective_density_of_valence_states_at_300_K_per_cm3": 2.4e+20, "valence_top_at": "zone-boundary point k = (0.5, 0, 0)", "distance_to_the_next_valence_band_eV": 0.0}, "ground_state": {"method": "r²SCAN+rVV10", "program": "dft", "energy_above_hull_meV_per_atom": 4, "magnetic_order": "none"}, "notes_on_the_results": {"notes": ["The remaining notes are on the crystal's structure and ground state.", "Learned potentials relaxed some other structures of this formula and put them higher, and DFT didn't calculate them, so one may still be lower."]}, "run_times": {"this_property": ["r²SCAN+rVV10 single point with band energies, 7 runs (28 atoms, 16 k-points): from 9 s (bands at 1 k-point) to 98 s (bands at 320 k-points) on 16 vCPUs (AMD EPYC), summing to 7.0 min.", "BoltzTraP2, band interpolation and Boltzmann transport (28 atoms, 12 bands, 629 irreducible k-points): 10 s on 4 vCPUs (Intel Xeon).", "Together these used 1.9 vCPU-hours."]}}